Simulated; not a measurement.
{"formula": "In2CrVO6", "space_group": "R3", "property": "band gap and magnetic moments under pressure", "method": {"name": "r²SCAN+U (U = 1 eV on Cr and 1 eV on V), from cells of slightly less and more volume with the shape and atoms relaxed, at 0 K", "program": "our DFT code", "known_error": "In our tests of r²SCAN on nine mostly stiff crystals without moments, the gap's dE/d ln V was on average 1.0 eV from the measured one and its dE/dP 7 meV per GPa, though a soft crystal's error per GPa can be many times that, and those tests say nothing of a magnet's slopes."}, "notes": ["The remaining notes are on the crystal's structure and ground state.", "In our tests on oxides, the gap in r²SCAN with a U missed measured ones by 0.5 eV on average, and was about as often too wide as too narrow.", "r²SCAN+U can choose the wrong magnetic order, or give one to a crystal that really has none."], "caution": "The crystal's structure or ground state is in some doubt; see the notes after the results.", "values": {"gap_slope_with_pressure_meV_per_GPa": -6.6, "gap_slope_with_log_volume_eV": 1.26, "least_direct_gap_slope_with_log_volume_eV": 1.44, "log_moment_slope_with_log_volume": 0.16, "hydrostatic_bulk_modulus_GPa": 191}, "structure": {"cell": {"a": 5.28, "c": 13.884}, "sites": [["In", "3a", 0, 0, 0], ["In", "3a", 0, 0, 0.499], ["Cr", "3a", 0, 0, 0.7122], ["V", "3a", 0, 0, 0.2145], ["O", "9b", 0.0534, 0.7042, 0.7842], ["O", "9b", 0.0547, 0.3533, 0.2852]], "relaxed_in": "r²SCAN+U (U = 1 eV on Cr and 1 eV on V)", "starting_structure": "a calculated one from the Alexandria database"}, "ground_state": {"method": "r²SCAN+U", "program": "our DFT code", "energy_above_hull_meV_per_atom": 46, "band_gap_eV": 1.39, "magnetic_order": "ferromagnetic", "kind_of_order_is_decided_in_this_method": false}, "repeats": [{"of": "a calculation under pressure", "report": ["This is VASP's calculation of the response to pressure, in r²SCAN+U, after the crystal was relaxed again.", "Under pressure: with 2% less and more volume (steps of 0.02 in ln V), and the shape and atoms relaxed, in the same magnetic order, the pressure changes by +4.19 and −3.66 GPa, which is a bulk modulus of 196 GPa.", "The r²SCAN+U gap changes by −26 meV when squeezed and by +23 meV when stretched, so dE/d ln V is 1.23 eV and dE/dP is −6.3 meV per GPa.", "The least direct gap changes by −31 meV when squeezed and by +28 meV when stretched, so its dE/d ln V is 1.47 eV and its dE/dP is −7.5 meV per GPa.", "The integral of the spin density's size, which is 0.52 μB per atom, changes by −0.25% when squeezed and by +0.28% when stretched, so d ln m/d ln V is 0.13. The net moment doesn't change.", "To allow for noise, this repeat takes a kink 1.5 times as large as a first run would. It may leave a strained cell's shape less fully relaxed, and doesn't refine its search for the band edges."], "run_times": {"this_calculation": ["The learned potential PET-OMat, finite-difference Hessian to precondition DFT's relaxation, 4 runs (10 atoms): 10 to 12 s each on 4 vCPUs (AMD EPYC), summing to 44 s."]}}], "notes_on_the_results": {"notes": ["With 2% less and more volume (steps of 0.02 in ln V), and the shape and atoms relaxed, in the same magnetic order, the pressure changes by +3.96 and −3.67 GPa, which is a bulk modulus of 191 GPa. Each 1% of volume changes a by 0.24% and c by 0.51%.", "The r²SCAN+U gap changes by −27 meV when squeezed and by +23 meV when stretched, so dE/d ln V is 1.26 eV and dE/dP is −6.6 meV per GPa.", "The least direct gap changes by −30 meV when squeezed and by +28 meV when stretched, so its dE/d ln V is 1.44 eV and its dE/dP is −7.6 meV per GPa.", "The integral of the spin density's size, which is 0.52 μB per atom, changes by −0.31% when squeezed and by +0.33% when stretched, so d ln m/d ln V is 0.16. The net moment doesn't change.", "The remaining notes are on the crystal's structure and ground state.", "The magnetic order is undecided, since the lowest states are too close to rank with confidence.", "The gap depends on the order: in r²SCAN+U and on the same k-points, another state, with opposed spins and no net moment, has a gap that is 0.05 eV wider."]}, "run_times": {"this_property": ["Our DFT code, r²SCAN+U relaxation in a fixed cell, 5 runs (10 atoms, 7×7×7 k-mesh, spin-polarised): from 8 s (1 step) to 25 s (5 steps) on 16 vCPUs (AMD EPYC), summing to 90 s.", "Our DFT code, r²SCAN+U single point with band energies, 3 runs (10 atoms, 7×7×7 k-mesh, bands at 54 k-points, spin-polarised): 11 to 14 s each on 16 vCPUs (AMD EPYC), summing to 37 s.", "Together these used 34 vCPU-minutes."]}}